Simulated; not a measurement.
{"formula": "RaZnAm2S5", "space_group": "I4/mcm", "property": "relaxed structure and formation energy", "method": {"name": "r²SCAN", "program": "dft", "known_error": "On compounds of Pa to Cm in our tests, with or without rVV10, it missed over 50 measured formation enthalpies by 0.07 to 0.08 eV per atom and 147 volumes by 2.2% on average."}, "notes": ["DFT took every step of the relaxation. No distortion of lower symmetry was looked for, except any that an order of spins or orbitals brings, so the crystal may be unstable against one.", "The values with spin–orbit coupling rest on a further run, with no atom moved and the spins started along c. All the others leave it out. With Pa to Cm we haven't tested the coupling's effect on the formation energy against measurement, and it can differ much between functionals and between programs.", "The hull is built from a list of measured and predicted phases of these elements, in the same method. Most of those were relaxed by a learned potential and then loosely by DFT, which in a few left the potential's cell as it was.", "In our tests the cohesive energies of Th to Cm missed by up to 1 eV per atom.", "The density takes Am's mass number as 243.", "The states at the Fermi level are averaged over about 0.1 eV.", "A label such as S1 counts that element's sites, in the structure's order.", "Our list of phases has no other structure of this formula, so none was compared.", "Nearly all the compounds of Am and Ra from which the hull is built are copies of like elements' compounds, so a missing competing phase is likelier than usual.", "A partly filled 5f shell has several states in r²SCAN, and a calculation can end in one that is up to 0.1 eV per atom above the lowest, with another gap and another ranking of the magnetic orders. In our tests against measurement, r²SCAN bound trivalent americium too weakly, by about 0.8 eV for each Am atom, and tetravalent by 0.4. So it can make americium divalent where it really isn't.", "The moments on americium are the spins alone, without the orbital moment. In trivalent americium, the usual kind, the orbital moment cancels the spin, so americium may really have no moment.", "Radium and americium have no stable isotopes, so this crystal is radioactive.", "r²SCAN puts the filled 5f levels of americium too high and the empty ones too low, which can close a gap, and then makes its magnetic order unreliable.", "r²SCAN can give a metal moments that are too large, or that the real one lacks, and can choose the wrong order."], "caution": "Some of these results are doubtful; see the notes after them.", "structure": {"cell": {"a": 7.832, "c": 13.775}, "sites": [["Ra", "4a", 0, 0, 0.25], ["Zn", "4b", 0, 0.5, 0.25], ["Am", "8h", 0.1649, 0.6649, 0], ["S", "4c", 0, 0, 0], ["S", "16l", 0.1485, 0.6485, 0.3671]], "relaxed_in": "r²SCAN", "before_relaxation": {"source": "a guess, made by putting other elements into another crystal's structure, with its cell estimated from like compounds, by learned potentials and a fit to DFT's volumes", "space_group": "I4/mcm", "cell": {"a": 7.939, "c": 13.618}, "sites": [["Ra", "4a", 0, 0, 0.25], ["Zn", "4b", 0, 0.5, 0.25], ["Am", "8h", 0.1615, 0.6615, 0], ["S", "4c", 0, 0, 0], ["S", "16l", 0.1481, 0.6481, 0.3683]]}}, "values": {"formation_energy_eV_per_atom": -1.824, "energy_above_hull_meV_per_atom": 33, "cohesive_energy_eV_per_atom": 4.3, "band_gap_eV": 0.0, "states_at_fermi_level_per_eV_per_atom": 0.62, "unenhanced_sommerfeld_coefficient_mJ_per_K2_per_mol_of_atoms": 1.46, "density_g_per_cm3": 7.37, "volume_Å3_per_atom": 23.47, "magnetic_order": "ferromagnetic", "kind_of_order_is_decided_in_this_method": true, "net_moment_μB_per_formula_unit": 12.0, "formation_energy_with_spin_orbit_eV_per_atom": -1.855, "band_gap_with_spin_orbit_eV": 0.0, "states_at_fermi_level_with_spin_orbit_per_eV_per_atom": 0.9, "dimensions_of_bonding": 3, "is_polar": false, "nearest_neighbours_Å": {"Zn–S": 2.3, "Am–S": 2.76, "Ra–S": 3.4}, "neighbours": {"Ra": "10 S (8 at 3.40 and 2 at 3.44 Å)", "Zn": "4 S at 2.30 Å [ZnS₄ tetrahedron, angles 91 to 119°]", "Am": "8 S (2 at 2.76, 2 at 2.93 and 4 at 3.06 Å)", "S1": "4 Am at 2.93 Å and 2 Ra at 3.44 Å", "S2": "1 Zn at 2.30 Å, 3 Am (1 at 2.76 and 2 at 3.06 Å) and 2 Ra at 3.40 Å"}, "shortest_distances_of_other_pairs_Å": {"Am–Am": 3.65, "Zn–Am": 3.9, "Ra–Zn": 3.92}, "lowest_mixture_of_other_formulas": [{"formula": "RaAm2S4", "space_group": "Pnma", "share_of_atoms": 0.778, "formation_energy_eV_per_atom": -2.107, "structure_is_by_analogy": true}, {"formula": "ZnS", "space_group": "F-43m", "share_of_atoms": 0.222, "formation_energy_eV_per_atom": -0.982, "structure_is_from": "the Materials Project"}], "energy_above_that_mixture_meV_per_atom": 33}, "notes_on_the_results": {"notes": ["Through its 10 S, Ra shares faces with 8 Am, edges with 4 Ra and 4 Zn, and corners with 2 Ra and 8 Am. Through its 4 S, Zn shares edges with 4 Ra and 4 Am, and corners with 4 Am. Through its 8 S, Am shares faces with 4 Ra and 5 Am, edges with 2 Zn, and corners with 4 Ra, 2 Zn and 2 Am.", "The formation energy is relative to bcc Ra, hcp Zn, distorted double hcp Am (antiferromagnetic in r²SCAN, unlike the real metal) and orthorhombic S₈.", "The relaxed crystal is itself among the listed phases, one built by analogy with a form of BaPr₂ZnS₅.", "Spin–orbit coupling's change in the states at the Fermi level is so large that it may come from a sharp peak in the density of states, and is then unreliable."]}, "run_times": {"relaxation_and_ground_state": ["r²SCAN single point (18 atoms, 3×3×3 k-mesh, spin-polarised): 95 s on 4 vCPUs (Intel Xeon).", "r²SCAN single point, 15 runs (spin-polarised): from 35 s (18 atoms, 128 k-points, light settings) to 19 min (72 atoms, 64 k-points) on 16 vCPUs (Intel Xeon), summing to 41 min.", "r²SCAN relaxation, 2 runs (spin-polarised): 3.2 min (18 atoms, 5×5×5 k-mesh, 6 steps) and 4.8 min (36 atoms, 128 k-points, 4 steps) on 16 vCPUs (Intel Xeon).", "r²SCAN single point with band energies, 2 runs (18 atoms, 256 k-points, spin-polarised): 83 s (bands at 70 k-points) and 90 s (bands at 6 k-points) on 16 vCPUs (Intel Xeon).", "r²SCAN single point with density of states (18 atoms, 75 k-points, 600-point k-mesh for the density of states, spin-polarised): 56 s on 16 vCPUs (Intel Xeon).", "r²SCAN+SOC single point with density of states (18 atoms, 75 k-points, 600-point k-mesh for the density of states): 11 min on 16 vCPUs (Intel Xeon).", "Together these used 17 vCPU-hours."]}}